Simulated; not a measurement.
{"formula": "AlP", "space_group": "F-43m", "property": "the electronic and static permittivities, Born charges and optical vibrations at Γ", "method": {"name": "the dielectric response, starting from the crystal as relaxed in PBE+D3", "program": "our DFT code", "run_in": "PBE+D3", "as_run": ["Our DFT code calculated the response to a field and the vibrations at Γ by perturbation theory in PBE+D3, for the relaxed crystal. The k-mesh may be coarse for the vibrations. It wasn't refined further, since a small error in their forces would change the static permittivity by under 4%."], "by_quantity": ["birefringence: PBE+D3, of the electrons alone, at long wavelengths; in size", "refractive index: PBE+D3, of the electrons alone, at long wavelengths"], "in_general": "Perturbation theory gives the electronic permittivity and, except in most magnets, the Born charges. Where it can't take the ground state's functional, another stands in. Harmonic vibrations give the ions' part. Against measurements, r²SCAN's electronic permittivity was typically 5% off (HSE06's 2%), at worst 31% high or 66% low, and the top frequency 3%. Across 120 crystals, r²SCAN's static permittivity was typically 4% off below 20, and 21% above. Our DFT code gives the electrons' response and force constants. A repeat uses VASP. Our own scripts take slopes where runs give only forces or Berry phases, impose symmetry and sum rules, find the modes, and apply Gonze and Lee's formulas."}, "caution": "Some of these results are doubtful; see the notes after them.", "values": {"electronic_permittivity": 8.08, "static_permittivity": 10.2, "refractive_index": 2.842, "birefringence": 0, "lowest_optical_vibration_at_Γ_in_cm⁻¹": 442, "highest_vibration_at_Γ_without_the_longitudinal_shift_in_cm⁻¹": 442, "highest_vibration_at_Γ_with_the_longitudinal_shift_in_cm⁻¹": 497}, "structure": {"cell": {"a": 5.453}, "sites": [["Al", "4a", 0, 0, 0], ["P", "4c", 0.25, 0.25, 0.25]], "relaxed_in": "PBE+D3", "starting_structure": "a measured one from the Crystallography Open Database"}, "notes_on_the_results": {"notes": ["Our DFT code calculated the response to a field and the vibrations at Γ by perturbation theory in PBE+D3, for the relaxed crystal. The k-mesh may be coarse for the vibrations. It wasn't refined further, since a small error in their forces would change the static permittivity by under 4%.", "Electronic permittivity ε∞, with the ions held: 8.08. Well below the gap and above the vibrations, the mean gives a refractive index of 2.842.", "Born charges in e, as means over directions: Al +2.23, P −2.23.", "Static permittivity, with the ions free and the cell held: 10.2. The ions' part comes from the vibration at 442 cm⁻¹, whose kinetic energy is 53% Al and 47% P.", "Optical vibrations at Γ, without the longitudinal shift, in cm⁻¹: 442* (×3). Those marked * are infrared-active. With the field that a long polar wave brings, the highest frequency in any direction is 497 cm⁻¹."]}, "run_times": {"this_calculation": ["Our DFT code, PBE+D3 DFPT Γ-point phonons, permittivity and Born charges with their ground state (2 atoms, 6×6×6 k-mesh, 6×6×6 k-mesh for the field's response in a reduced basis): 3 s on 4 vCPUs (Intel Xeon)."]}}